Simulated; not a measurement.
{"material": "Pbcn Mo₂C(101) on P6/mmm ZrB₂(10-11)", "family": "joints between two conductors", "design": {"substrate": "ZrB2", "film": "Mo2C", "fit": 1}, "method": "One abrupt interface between two stoichiometric slabs in vacuum, at 0 K, with the film strained to the substrate. Each crystal was relaxed beforehand in r²SCAN+rVV10 in VASP. The learned potential PET-MAD ranked its faces and endings, and with D3 chose the arrangement, and but for a ferromagnet set the film's thinning and inner displacements and each slab's far face, which DFT holds as they are. r²SCAN+rVV10 in our DFT code (PAW, 480 eV, dipole correction) relaxed up to 6 Å on each side of the interface, and the same atoms of each slab alone, for up to three pairs of endings. The values are those of the pair with the highest work of separation less what its two cuts cost in the potential.", "check_against_measurements": {"summary": "The works were compared with published values for 30 pairs. The 6 pairs of solid elements, whose values rest on estimated surface energies, were 0.27 J/m² off (root mean square), but the 24 of a metal on a carbide, nitride or boride, mostly measured as liquid drops and then raised by 28% (the median by which the solid metals' calculated surface energies exceed their liquids' measured surface tensions), were 1.3 J/m² too high on average, and their differences hardly beat predicting none (1.15 against 1.26 J/m²). The work functions of 41 faces, nearly all of elements, were 0.31 eV off, and 0.11 eV too low on average. Works between other compounds, and the distance, are unchecked. About a fifth of the library was added after this comparison: most of its magnets, ordered alloys and semimetals, every crystal of over 24 atoms, and those with Pr, Nd or a noble gas.", "properties": {"work of separation": {"bar": "missed, with an error in a change of 1.18 J/m², against a bar of 0.45 and 1.44 for predicting no change", "least_change_taken_as_resolved": "1.45 J/m²"}, "contact potential": {"bar": "missed, with an error in a change of 0.41 eV, against a bar of 0.30 and 0.82 for predicting no change", "least_change_taken_as_resolved": "0.45 eV"}}}, "known_limit": "Where a line on other endings gives only their values, their warnings weren't printed. Such an ending may have a field, charge in its bands, next to no gap or rearranged atoms, as about half of those in a test of junctions did.", "warnings": ["Nothing tests whether the two crystals would react, or whether this interface could be grown. Other faces, endings or oxygen contents can give very different values."], "caution": "Some of these results are doubtful; see the notes after them.", "substrate": {"formula": "ZrB2", "space_group": "P6/mmm", "lattice_lengths_A": [3.165, 3.165, 3.547], "face": "(10-11)", "cells_in_the_ending": 1, "outer_planes_before_relaxing": "B, Zr at 0.4 Å, B at 0.7 Å, B at 2.2 Å", "bare_work_function_eV": 4.16}, "film": {"formula": "Mo2C", "space_group": "Pbcn", "lattice_lengths_A": [4.721, 6.046, 5.207], "face": "(101)", "cells_in_the_ending": 1, "outer_planes_before_relaxing": "Mo₂C₂, Mo₂ at 0.6 Å, Mo₂C₂ at 1.9 Å, Mo₂ at 2.3 Å", "bare_work_function_eV": 4.37}, "fit": "2 cells of Mo₂C(101) on 6 of ZrB₂(10-11), with [11-1] along [1-543], in 85.1 Å² and 192 atoms; the film is strained by +2.7% and −2.5% in the plane and +0.3% along its normal", "values": {"work_of_separation_J_per_m2": 4.2, "shortest_distance_across_A": 1.61, "contact_potential_eV": 0.21}, "standard_errors": {}, "definitions": {"work_of_separation_J_per_m2": "The energy to part the interface into two relaxed slabs, with the film still strained.", "shortest_distance_across_A": "The shortest distance between an atom of the substrate and one of the film.", "contact_potential_eV": "The film's work function less the substrate's, on the bare faces that join."}, "search": ["the learned potential PET-MAD, with D3's dispersion, relaxed 48 placings of 3 pairs of endings, and has a work of separation of 4.66 J/m² for this one", "ZrB₂ ends, before relaxing and in one cell of its face, in B, Zr at 0.4 Å, B at 0.7 Å, B at 2.2 Å", "Mo₂C ends, before relaxing and in one cell of its face, in Mo₂C₂, Mo₂ at 0.6 Å, Mo₂C₂ at 1.9 Å, Mo₂ at 2.3 Å"], "other_endings": ["in the same DFT with Mo₂C ending in MoC₂, Mo₂ at 0.5 Å, Mo₂C₂ at 1.9 Å, Mo₂ at 2.3 Å, which ranks 0.55 J/m² behind: contact potential +0.31 eV and work of separation 3.74 J/m²", "in the same DFT with Mo₂C ending in Mo, Mo₂C₂ at 1.3 Å, Mo₂ at 1.7 Å, Mo₂C₂ at 3.1 Å, which ranks 0.73 J/m² behind: contact potential −0.08 eV and work of separation 3.58 J/m²"], "bonding": "shortest distance across 1.61 Å (C–B, the film's atom first); contacts within 1.17 times their covalent radii and 0.7 Å of both atoms' shortest: C–B 2.3 per nm² at 1.61–1.62 Å, Mo–B 15.3 per nm² at 2.20–2.74 Å, C–Zr 2.3 per nm² at 2.29–2.58 Å, Mo–Zr 8.2 per nm² at 2.74–2.99 Å", "structure": {"cell_A": [[-7.911, 4.483, 0.0], [-3.165, -8.965, 0.0], [0.0, 0.0, 38.4]], "symbols": "B Zr B B Zr B B Zr B B Zr B B Zr B B Zr B B Zr B B Zr B B Zr B B Zr B B Zr B B Zr B B Zr B B Zr B B Zr B B Zr B B Zr B B Zr B B Zr B B Zr B B Zr B B Zr B B Zr B B Zr B B Zr B B Zr B B Zr B B Zr B B Zr B B Zr B B Zr B B Zr B B Zr B B Zr B B Zr B B Zr B Mo Mo C C Mo Mo Mo Mo C C Mo Mo Mo Mo C C Mo Mo Mo Mo C C Mo Mo Mo Mo C C Mo Mo Mo Mo C C Mo Mo Mo Mo C C Mo Mo Mo Mo C C Mo Mo Mo Mo C C Mo Mo Mo Mo C C Mo Mo Mo Mo C C Mo Mo Mo Mo C C Mo Mo Mo Mo C C Mo Mo Mo Mo C C Mo Mo", "substrate_atoms": 108, "positions_from_the_learned_potential_A": [[-7.91, -2.01, 7.28], [-6.33, -3.91, 7.53], [-6.33, -1.4, 7.76], [-6.33, -0.26, 9.31], [-7.91, -2.22, 9.7], [-6.33, -4.18, 10.01], [-6.33, -3.06, 11.48], [-6.33, -0.53, 11.84], [-7.91, -2.51, 12.19], [-7.91, -1.39, 13.64], [-6.33, -3.36, 14.01], [-6.33, -0.84, 14.35], [-7.91, -4.19, 15.86], [-7.93, -1.69, 16.18], [-6.34, -3.65, 16.57], [-6.32, -2.44, 18.01], [-7.87, -4.39, 18.52], [-8.0, -1.93, 18.62], [-4.75, -2.01, 7.28], [-3.16, -3.91, 7.53], [-3.16, -1.4, 7.76], [-3.16, -0.26, 9.31], [-4.75, -2.22, 9.7], [-3.16, -4.18, 10.01], [-3.16, -3.06, 11.48], [-3.16, -0.53, 11.84], [-4.75, -2.51, 12.19], [-4.75, -1.39, 13.64], [-3.17, -3.36, 13.99], [-3.16, -0.83, 14.35], [-4.75, -4.21, 15.8], [-4.75, -1.69, 16.15], [-3.16, -3.66, 16.48], [-3.15, -2.53, 17.84], [-4.73, -4.42, 18.3], [-4.69, -1.93, 18.69], [-6.33, 2.47, 7.28], [-4.75, 0.57, 7.53], [-7.91, -5.88, 7.76], [-7.91, -4.74, 9.31], [-6.33, 2.26, 9.7], [-4.75, 0.31, 10.01], [-4.75, 1.42, 11.48], [-7.91, -5.02, 11.84], [-6.33, 1.98, 12.19], [-6.33, 3.09, 13.64], [-4.74, 1.13, 13.99], [-7.91, -5.31, 14.37], [-6.33, 0.28, 15.77], [-6.32, 2.81, 16.14], [-4.73, 0.84, 16.49], [-4.74, 1.99, 17.9], [-6.3, 0.05, 18.26], [-6.34, 2.54, 18.54], [-1.58, -2.01, 7.28], [-7.91, 0.57, 7.53], [-7.91, 3.08, 7.76], [-7.91, 4.23, 9.31], [-1.58, -2.22, 9.7], [-7.91, 0.31, 10.01], [-7.91, 1.42, 11.48], [-7.91, 3.95, 11.84], [-1.58, -2.51, 12.19], [-1.58, -1.39, 13.64], [-7.91, 1.12, 13.98], [-7.91, 3.65, 14.35], [-1.58, -4.22, 15.78], [-1.57, -1.7, 16.11], [-7.91, 0.82, 16.47], [-7.88, 1.93, 17.88], [-9.47, -0.02, 18.31], [-1.54, -1.99, 18.56], [-6.33, -6.5, 7.28], [-1.58, 0.57, 7.53], [-4.75, -5.88, 7.76], [-4.75, -4.74, 9.31], [-6.33, -6.7, 9.7], [-1.58, 0.31, 10.01], [-4.75, -7.54, 11.48], [-4.75, -5.02, 11.84], [-6.33, -6.99, 12.19], [-6.33, -5.87, 13.64], [-4.74, -7.84, 14.0], [-4.75, -5.32, 14.36], [-3.16, 0.28, 15.78], [-6.32, -6.16, 16.17], [-1.58, 0.81, 16.52], [-4.77, -7.1, 17.96], [-3.16, -0.04, 18.28], [-6.33, -6.49, 18.66], [-3.16, -6.5, 7.28], [-9.49, -3.91, 7.53], [-9.49, -1.4, 7.76], [-9.49, -0.26, 9.31], [-3.16, -6.7, 9.7], [-9.49, -4.18, 10.01], [-9.49, -3.06, 11.48], [-9.49, -0.53, 11.84], [-3.16, -6.99, 12.19], [-3.16, -5.87, 13.64], [-9.49, -3.36, 14.01], [-9.5, -0.84, 14.36], [-3.16, -8.69, 15.82], [-3.18, -6.18, 16.19], [-9.51, -3.66, 16.57], [-9.55, -2.54, 18.05], [-7.92, 4.42, 18.36], [-3.27, -6.5, 18.7], [-3.38, -2.58, 31.0], [-6.18, -3.85, 30.9], [-5.3, -1.91, 31.12], [-5.51, -5.77, 30.87], [-7.04, -0.92, 30.49], [-4.38, -0.13, 30.37], [-4.03, -5.14, 29.47], [-9.19, 0.5, 29.31], [-3.2, -3.17, 29.11], [-8.49, -1.47, 29.12], [-2.24, -1.22, 28.88], [-5.09, -2.28, 28.84], [-9.97, -1.9, 27.65], [-4.82, -7.49, 27.61], [-3.94, -5.54, 27.41], [-6.51, -2.76, 27.35], [-5.86, -4.76, 27.11], [-3.08, -3.62, 27.06], [-5.16, -2.05, 25.93], [-2.38, -0.92, 25.87], [-4.3, -0.11, 25.61], [-1.71, -2.91, 25.62], [-8.92, -0.42, 25.36], [-3.79, -5.97, 25.34], [-3.14, -3.35, 24.13], [-5.93, -4.48, 24.14], [-5.07, -2.52, 23.91], [-5.17, -6.4, 23.87], [-7.01, -1.72, 23.62], [-4.21, -0.58, 23.6], [-3.8, -5.71, 22.34], [-9.04, -0.04, 22.25], [-3.0, -3.68, 22.04], [-2.82, 0.16, 22.14], [-1.92, -1.7, 22.07], [-4.98, -3.03, 21.91], [-4.36, -0.53, 20.81], [-7.03, -1.67, 20.55], [-3.74, -6.0, 20.16], [-6.37, -3.61, 20.39], [-5.76, -5.47, 20.59], [-2.98, -2.82, 20.06], [-8.92, -4.83, 31.0], [-0.64, -1.61, 30.9], [-10.84, -4.15, 31.12], [-7.88, 0.95, 30.87], [-4.67, -7.64, 30.49], [-9.92, -2.37, 30.37], [-6.4, 1.59, 29.47], [-6.82, -6.23, 29.31], [-8.74, -5.41, 29.11], [-2.96, 0.77, 29.12], [-7.78, -3.46, 28.88], [-10.63, -4.52, 28.84], [-4.43, 0.34, 27.65], [-7.19, -0.77, 27.61], [-6.32, 1.18, 27.41], [-0.97, -0.52, 27.35], [-8.23, 1.96, 27.11], [-8.62, -5.86, 27.06], [-10.69, -4.29, 25.93], [-7.92, -3.16, 25.87], [-9.84, -2.35, 25.61], [-7.25, -5.15, 25.62], [-3.39, 1.82, 25.36], [-6.17, 0.75, 25.34], [-8.7, -5.6, 24.15], [-8.27, 2.28, 24.16], [-10.56, -4.73, 23.82], [-7.67, 0.27, 23.84], [-1.36, 0.58, 23.63], [-9.71, -2.79, 23.54], [-6.28, 1.02, 22.46], [-6.67, -6.89, 22.54], [-5.41, 2.89, 22.09], [-8.43, -2.07, 22.02], [-7.75, -4.13, 21.93], [-7.22, 3.88, 21.73], [-9.83, -2.57, 20.49], [-4.77, -8.02, 20.6], [-6.27, 0.34, 20.52], [-1.56, -1.12, 19.92], [-7.92, 1.68, 20.18], [-4.94, 2.03, 20.17]], "relaxed_positions_A": [[-7.91, -2.01, 7.28], [-6.33, -3.91, 7.53], [-6.33, -1.4, 7.76], [-6.33, -0.26, 9.31], [-7.91, -2.22, 9.7], [-6.33, -4.18, 10.01], [-6.33, -3.06, 11.48], [-6.33, -0.53, 11.84], [-7.91, -2.51, 12.19], [-7.91, -1.39, 13.64], [-6.33, -3.36, 14.01], [-6.33, -0.83, 14.35], [-7.91, -4.18, 15.86], [-7.92, -1.67, 16.18], [-6.34, -3.62, 16.56], [-6.32, -2.43, 17.98], [-7.87, -4.37, 18.52], [-7.95, -1.9, 18.64], [-4.75, -2.01, 7.28], [-3.16, -3.91, 7.53], [-3.16, -1.4, 7.76], [-3.16, -0.26, 9.31], [-4.75, -2.22, 9.7], [-3.16, -4.18, 10.01], [-3.16, -3.06, 11.48], [-3.16, -0.53, 11.84], [-4.75, -2.51, 12.19], [-4.75, -1.39, 13.64], [-3.17, -3.36, 14.0], [-3.16, -0.83, 14.35], [-4.75, -4.2, 15.81], [-4.75, -1.67, 16.15], [-3.16, -3.65, 16.5], [-3.15, -2.51, 17.86], [-4.74, -4.4, 18.3], [-4.7, -1.92, 18.69], [-6.33, 2.47, 7.28], [-4.75, 0.57, 7.53], [-7.91, -5.88, 7.76], [-7.91, -4.74, 9.31], [-6.33, 2.26, 9.7], [-4.75, 0.31, 10.01], [-4.75, 1.42, 11.48], [-7.91, -5.02, 11.84], [-6.33, 1.98, 12.19], [-6.33, 3.09, 13.64], [-4.74, 1.13, 14.0], [-7.91, -5.31, 14.37], [-6.33, 0.3, 15.78], [-6.32, 2.83, 16.16], [-4.73, 0.85, 16.5], [-4.73, 2.03, 17.92], [-6.31, 0.08, 18.29], [-6.34, 2.57, 18.56], [-1.58, -2.01, 7.28], [-7.91, 0.57, 7.53], [-7.91, 3.08, 7.76], [-7.91, 4.23, 9.31], [-1.58, -2.22, 9.7], [-7.91, 0.31, 10.01], [-7.91, 1.42, 11.48], [-7.91, 3.95, 11.84], [-1.58, -2.51, 12.19], [-1.58, -1.39, 13.64], [-7.91, 1.13, 13.99], [-7.91, 3.66, 14.36], [-1.58, -4.21, 15.8], [-1.56, -1.68, 16.14], [-7.91, 0.84, 16.49], [-7.89, 1.95, 17.91], [-9.47, 0.0, 18.34], [-1.56, -1.98, 18.59], [-6.33, -6.5, 7.28], [-1.58, 0.57, 7.53], [-4.75, -5.88, 7.76], [-4.75, -4.74, 9.31], [-6.33, -6.7, 9.7], [-1.58, 0.31, 10.01], [-4.75, -7.54, 11.48], [-4.75, -5.02, 11.84], [-6.33, -6.99, 12.19], [-6.33, -5.87, 13.64], [-4.74, -7.84, 14.0], [-4.75, -5.31, 14.36], [-3.16, 0.29, 15.79], [-6.32, -6.15, 16.19], [-1.58, 0.82, 16.54], [-4.78, -7.08, 17.99], [-3.16, -0.02, 18.29], [-6.33, -6.46, 18.71], [-3.16, -6.5, 7.28], [-9.49, -3.91, 7.53], [-9.49, -1.4, 7.76], [-9.49, -0.26, 9.31], [-3.16, -6.7, 9.7], [-9.49, -4.18, 10.01], [-9.49, -3.06, 11.48], [-9.49, -0.53, 11.84], [-3.16, -6.99, 12.19], [-3.16, -5.87, 13.64], [-9.49, -3.35, 14.02], [-9.5, -0.83, 14.35], [-3.16, -8.68, 15.84], [-3.17, -6.17, 16.22], [-9.51, -3.64, 16.58], [-9.53, -2.51, 18.09], [-7.92, 4.45, 18.41], [-3.27, -6.47, 18.73], [-3.43, -2.49, 31.06], [-6.22, -3.75, 30.96], [-5.35, -1.82, 31.18], [-5.56, -5.67, 30.93], [-7.09, -0.82, 30.56], [-4.43, -0.03, 30.43], [-4.08, -5.04, 29.53], [-9.24, 0.59, 29.38], [-3.25, -3.07, 29.17], [-8.54, -1.38, 29.18], [-2.29, -1.13, 28.95], [-5.14, -2.18, 28.9], [-10.02, -1.8, 27.72], [-4.87, -7.39, 27.68], [-3.99, -5.44, 27.47], [-6.56, -2.66, 27.41], [-5.9, -4.67, 27.17], [-3.13, -3.53, 27.13], [-5.2, -1.95, 25.99], [-2.43, -0.82, 25.94], [-4.35, -0.02, 25.67], [-1.76, -2.81, 25.68], [-8.97, -0.32, 25.43], [-3.84, -5.88, 25.4], [-3.2, -3.26, 24.19], [-5.98, -4.39, 24.2], [-5.11, -2.43, 23.97], [-5.21, -6.33, 23.93], [-7.04, -1.64, 23.71], [-4.24, -0.48, 23.64], [-3.83, -5.6, 22.36], [-9.07, 0.07, 22.33], [-3.05, -3.58, 22.12], [-2.87, 0.25, 22.16], [-1.94, -1.59, 22.09], [-5.04, -2.88, 21.96], [-4.38, -0.48, 20.83], [-7.13, -1.5, 20.69], [-3.72, -5.88, 20.17], [-6.48, -3.46, 20.49], [-5.79, -5.32, 20.65], [-3.04, -2.8, 20.12], [-8.97, -4.73, 31.06], [-0.69, -1.51, 30.96], [-10.89, -4.06, 31.18], [-7.93, 1.05, 30.93], [-4.72, -7.55, 30.56], [-9.97, -2.28, 30.43], [-6.45, 1.68, 29.53], [-6.87, -6.13, 29.38], [-8.79, -5.31, 29.17], [-3.01, 0.87, 29.18], [-7.83, -3.37, 28.95], [-10.68, -4.42, 28.9], [-4.48, 0.44, 27.72], [-7.24, -0.67, 27.68], [-6.36, 1.28, 27.47], [-1.02, -0.42, 27.41], [-8.28, 2.06, 27.17], [-8.67, -5.77, 27.13], [-10.74, -4.19, 25.99], [-7.97, -3.06, 25.94], [-9.89, -2.26, 25.67], [-7.3, -5.06, 25.68], [-3.43, 1.92, 25.43], [-6.22, 0.85, 25.4], [-8.75, -5.49, 24.22], [-8.32, 2.38, 24.22], [-10.62, -4.67, 23.87], [-7.72, 0.37, 23.9], [-1.42, 0.65, 23.68], [-9.75, -2.73, 23.61], [-6.27, 1.04, 22.53], [-6.72, -6.79, 22.59], [-5.46, 2.95, 22.15], [-8.5, -1.98, 22.12], [-7.78, -4.03, 22.04], [-7.24, 3.97, 21.75], [-9.92, -2.54, 20.62], [-4.88, -7.92, 20.59], [-6.26, 0.43, 20.55], [-1.6, -1.09, 19.94], [-7.95, 1.74, 20.24], [-4.97, 2.12, 20.22]], "largest_force_eV_per_A": 0.04}, "notes_on_the_results": {"warnings": ["The interface has rearranged, moving an atom of Mo in Mo₂C by 1.4 Å. The work includes that, and another search could end elsewhere."]}, "run_times": ["structure search with the learned potential PET-MAD and D3 (192 atoms): 485 s on 16 vCPUs (AMD EPYC).", "r²SCAN+rVV10 relaxation of a slab in our DFT code, 7 runs (84 to 192 atoms): 75 to 818 s each on 16 vCPUs (AMD EPYC, Intel Xeon).", "r²SCAN+rVV10 single point of a slab in our DFT code, 7 runs (84 to 192 atoms): 49 to 469 s each on 16 vCPUs (AMD EPYC, Intel Xeon)."]}